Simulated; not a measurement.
{"formula": "AgInGa4Te8", "space_group": "C2", "property": "surface energy and band edges", "of": {"face": "(1 0 0)", "termination": "Te (out of GaTe2), with GaTe (out of GaTe2) at 0.23 Å and Te at 2.14 Å beneath it as cut"}, "method": {"name": "r²SCAN+rVV10 on a slab, with HSE06 for the band edges that are marked so", "program": "dft", "known_error": "In our tests on ten faces, ionisation energies were on average 0.4 eV off in HSE06 and 0.8 in r²SCAN, and up to 1.1 and 1.7 too low (MgO), and seven faces' affinities 0.3 and 0.4 eV off on average, and up to 0.9 and 1.2; the surface energy is untested."}, "notes": ["The cut isn't flat, but goes round some atoms.", "The cut breaks 3.9 Ga–Te (2.68 to 2.69 Å) and 2.0 Ag–Te (2.76 Å) bonds per nm², for the two new faces together.", "The slab is bare and stoichiometric. A learned potential (PET-OMat) chose its cut and starting positions, from which r²SCAN+rVV10 relaxed it, with its middle held. A reconstruction may have been missed.", "The remaining notes are on the crystal's structure and ground state.", "r²SCAN+rVV10 puts Cu's and Ag's filled d levels too high, so such a compound's gap is typically 0.6 to 1.1 eV too narrow, and can close.", "With spin–orbit coupling a gap in r²SCAN+rVV10 is usually too narrow, so it needn't be nearer the real one than the gap without."], "caution": "Some of these results are doubtful; see the notes after them.", "structure": {"cell": {"a": 8.652, "b": 11.828, "c": 8.65, "beta": 90.25}, "sites": [["Ag", "2a", 0, 0, 0], ["In", "2b", 0, 0.5052, 0.5], ["Ga", "2a", 0, 0.5145, 0], ["Ga", "2b", 0, 0.99, 0.5], ["Ga", "4c", 0.2379, 0.7528, 0.2463], ["Te", "4c", 0.0079, 0.366, 0.2352], ["Te", "4c", 0.0204, 0.8635, 0.7429], ["Te", "4c", 0.2319, 0.1395, 0.4861], ["Te", "4c", 0.2452, 0.6398, 0.9879]], "relaxed_in": "r²SCAN+rVV10", "starting_structure": "a guess, made by putting other elements into another crystal's structure, and relaxing or resizing it with learned potentials", "slab": {"atoms": 70, "thickness_A": 21.6, "surface_cell": {"a": 8.65, "b": 11.83, "gamma": 90.0}}}, "values": {"surface_energy_J_per_m2": 0.44, "ionisation_energy_eV": 5.28, "electron_affinity_eV": 4.72, "ionisation_energy_hse06_eV": 5.53, "electron_affinity_hse06_eV": 4.59, "gap_at_face_eV": 0.57, "tensile_surface_stress_averaged_over_directions_N_per_m": 0.4, "outer_atoms_move_out_from_slab_middle_A": {"Te": 0.05}}, "ground_state": {"method": "r²SCAN+rVV10", "program": "dft", "energy_above_hull_meV_per_atom": 0, "magnetic_order": "none"}, "notes_on_the_results": {"notes": ["Relaxing moves Te atoms by up to 1.5 Å, so the values are of a face that has rearranged, and may no longer end as it was cut.", "The values leave out spin–orbit coupling, which takes the crystal's gap from 0.57 to 0.39 eV, and can move both band edges."]}, "run_times": {"this_property": ["The learned potential PET-OMat, first guess at the structure, which DFT may not use (14 atoms): 9 s on 4 vCPUs (AMD EPYC).", "The learned potential PET-OMat, screening and relaxations of candidate slabs, 4 runs (at most 128 atoms): from 63 s (1 face) to 6.2 min (17 faces) on 16 vCPUs, summing to 11 min.", "r²SCAN+rVV10 relaxation in a fixed cell, 6 runs (cell with vacuum): from 82 s (42 atoms, 6 k-points, 6 steps) to 10 min (84 atoms, 8 k-points, 7 steps) on 16 vCPUs (Intel Xeon), summing to 25 min.", "r²SCAN+rVV10 single point, 28 runs: from 18 s (28 atoms, 32 k-points) to 14 min (84 atoms, 32 k-points, cell with vacuum) on 16 vCPUs, summing to 60 min.", "r²SCAN+rVV10 single point with band energies, 3 runs (cell with vacuum): from 2.1 min (42 atoms, 16 k-points, bands at 20 k-points) to 12 min (70 atoms, 12 k-points, bands at 14 k-points) on 16 vCPUs (Intel Xeon), summing to 25 min.", "r²SCAN+rVV10 single point with band energies, 2 runs (14 atoms, bands at 1 k-point): 66 s (48 k-points) and 70 s (45 k-points) on 4 vCPUs (Intel Xeon).", "HSE06 single point with band energies (14 atoms, 45 k-points, bands at 2 k-points): 3.5 min on 32 vCPUs (Intel Xeon).", "HSE06 single point (14 atoms, 45 k-points): 3.7 min on 32 vCPUs (AMD EPYC).", "HSE06 single point, 3 runs (cell with vacuum): from 3.5 min (42 atoms, 4 k-points) to 18 min (56 atoms, 6 k-points) on 16 vCPUs (Intel Xeon), summing to 26 min.", "Together these used 43 vCPU-hours.", "These runs were for 6 cuts of its faces together."]}}